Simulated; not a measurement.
{"formula": "Ti3VIn2N2", "space_group": "P3m1", "property": "Bader charges", "method": {"name": "r²SCAN, with Bader's analysis of the density", "program": "our DFT code", "known_error": "In our tests on over 100 crystals, our DFT code's and VASP's mean charges of an element differed by 0.01 e in the median, and by about 0.3 e at most, in perchlorates, where our DFT code's match a calculation with all the electrons."}, "notes": ["Sites are numbered by element in the order of the structure's list, and are given only where an element's atoms differ by 0.05 e or more.", "A Bader charge is not an oxidation state: in a salt it's usually smaller, and in an alloy it also counts how the atoms share the space.", "Our own script averages the atoms' charges, and gives any maximum of the density on a bond between two like atoms of a non-metal or metalloid to those atoms.", "Electrons between the atoms, as in an electride, count as an atom's unless the density has a maximum there.", "The remaining notes are on the crystal's structure and ground state.", "r²SCAN can give a metal moments that are too large, or that the real one lacks, and can choose the wrong order."], "caution": "The crystal's structure or ground state is in some doubt; see the notes after the results.", "values": {"mean_charges_e": {"Ti": 1.41, "V": 1.15, "In": -0.8, "N": -1.9}, "charges_of_unlike_sites_e": {"In1": -0.73, "In2": -0.86, "N1": -1.94, "N2": -1.86}, "mean_basin_volumes_Å3": {"Ti": 10.3, "V": 10.7, "In": 23.9, "N": 11.5}}, "structure": {"cell": {"a": 3.052, "c": 13.914}, "sites": [["Ti", "1a", 0, 0, 0], ["Ti", "1a", 0, 0, 0.3444], ["Ti", "1b", "1/3", "2/3", 0.5071], ["V", "1b", "1/3", "2/3", 0.8455], ["In", "1a", 0, 0, 0.6792], ["In", "1b", "1/3", "2/3", 0.1725], ["N", "1c", "2/3", "1/3", 0.4255], ["N", "1c", "2/3", "1/3", 0.922]], "relaxed_in": "r²SCAN", "starting_structure": "a calculated one from the Open Quantum Materials Database"}, "ground_state": {"method": "r²SCAN", "program": "our DFT code", "energy_above_hull_meV_per_atom": 38, "magnetic_order": "antiferromagnetic"}, "notes_on_the_results": {"notes": ["The remaining notes are on the crystal's structure and ground state.", "A non-collinear magnetic order, of which none was calculated, is likely to be lower.", "Against the structure on which the magnetic orders were first compared, the lowest one's relaxation strains the crystal by up to 1.1%."]}, "run_times": {"this_property": ["Our DFT code, r²SCAN single point with Bader charges (16 atoms, 384 k-points, spin-polarised): 84 s on 16 vCPUs (AMD EPYC)."]}}